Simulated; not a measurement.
{"formula": "NiP2Se6", "space_group": "C2", "property": "Seebeck coefficient against doping and temperature", "of": {"carriers": "electrons"}, "method": {"name": "Boltzmann equation at a constant relaxation time, on r²SCAN's bands with spin–orbit coupling and without rVV10", "program": "The DFT code and BoltzTraP2 26.3.1", "known_error": "In our tests on 18 doped crystals with gaps under 1 eV in r²SCAN, it missed 76 measured coefficients by 24 μV/K in the median, and nine in ten by under 100."}, "notes": ["BoltzTraP2 interpolated the bands from 394 k-points that symmetry leaves distinct, and misses further points near the edges by about 2 meV.", "Each mass is that of one parabolic band with as many electrons and the same conductivity or Seebeck coefficient. Those are of the electrons alone, and count the undoped crystal's own among them.", "The values without an axis are for grains of all orientations side by side. In so low a symmetry the axes are the conductivity's principal ones, which are found anew at each doping and temperature.", "While one sign of carrier conducts, the coefficient depends on how the relaxation time changes with energy, and not on its length. The second set of values has scattering in proportion to the density of states, which in doped crystals missed measurements by more, nearly always falling short, and sometimes had the wrong sign.", "Doping only moves the Fermi level in the static crystal's bands, which is crude at 10²¹ per cm³. Phonon drag and polarons are left out, and whether the crystal can be so doped or so heated isn't calculated."], "caution": "Some of these results are doubtful; see the notes after them.", "values": {"net_doping_per_cm3": [1e+18, 1e+19, 1e+20, 1e+21], "seebeck_coefficient_microvolt_per_K": {"300 K": [-139, -411, -239, -84], "600 K": [-4, -54, -257, -133], "900 K": [-32, -39, -108, -154]}, "seebeck_coefficient_with_scattering_by_density_of_states_microvolt_per_K": {"300 K": [255, -260, -163, -51], "600 K": [139, 125, -78, -87], "900 K": [57, 54, 21, -94]}, "seebeck_coefficient_by_axis_microvolt_per_K": {"best conducting": {"300 K": [15, -415, -245, -80], "600 K": [70, 25, -228, -124], "900 K": [21, 14, -56, -149]}, "second": {"300 K": [-111, -391, -246, -85], "600 K": [48, -3, -302, -131], "900 K": [13, 4, -73, -147]}, "third": {"300 K": [-503, -426, -226, -88], "600 K": [-275, -298, -245, -145], "900 K": [-199, -203, -229, -166]}}, "conductivity_over_relaxation_time_1e18_per_ohm_m_s": {"300 K": [0.058, 0.24, 2.3, 20], "600 K": [1.2, 1.2, 2.2, 17], "900 K": [3.9, 3.9, 4.2, 14]}, "conductivity_over_relaxation_time_by_axis_1e18_per_ohm_m_s": {"best conducting": {"300 K": [0.079, 0.25, 2.5, 22], "600 K": [1.6, 1.6, 2.4, 18], "900 K": [4.8, 4.8, 5.0, 15]}, "second": {"300 K": [0.059, 0.24, 2.3, 21], "600 K": [1.2, 1.2, 2.1, 17], "900 K": [4.2, 4.2, 4.4, 14]}, "third": {"300 K": [0.038, 0.23, 2.1, 17], "600 K": [0.67, 0.75, 2.0, 15], "900 K": [2.6, 2.7, 3.4, 14]}}, "undoped_seebeck_coefficient_microvolt_per_K": {"300 K": 111, "600 K": 2, "900 K": -31}, "undoped_seebeck_coefficient_with_scattering_by_density_of_states_microvolt_per_K": {"300 K": 322, "600 K": 140, "900 K": 57}, "undoped_seebeck_coefficient_by_axis_microvolt_per_K": {"best conducting": {"300 K": 234, "600 K": 75, "900 K": 21}, "second": {"300 K": 134, "600 K": 54, "900 K": 14}, "third": {"300 K": -405, "600 K": -272, "900 K": -199}}, "undoped_conductivity_over_relaxation_time_1e18_per_ohm_m_s": {"300 K": 0.061, "600 K": 1.2, "900 K": 3.9}, "undoped_conductivity_over_relaxation_time_by_axis_1e18_per_ohm_m_s": {"best conducting": {"300 K": 0.096, "600 K": 1.6, "900 K": 4.8}, "second": {"300 K": 0.063, "600 K": 1.2, "900 K": 4.2}, "third": {"300 K": 0.025, "600 K": 0.66, "900 K": 2.6}}, "undoped_carriers_of_each_sign_per_cm3": {"300 K": 8.3e+17, "600 K": 2.7e+19, "900 K": 1.3e+20}, "fermi_level_above_the_conduction_band_bottom_eV": {"300 K": [-0.11, -0.06, 0.01, 0.12], "600 K": [-0.13, -0.12, -0.05, 0.09], "900 K": [-0.13, -0.12, -0.1, 0.06]}, "conductivity_mass_in_electron_masses": {"300 K": [1.2, 1.2, 1.2, 1.4], "600 K": [1.4, 1.4, 1.5, 1.7], "900 K": [1.8, 1.8, 1.8, 2.0]}, "seebeck_mass_in_electron_masses": {"300 K": [2.8, 2.8, 2.9, 3.0], "600 K": [2.8, 2.8, 2.8, 2.6], "900 K": [2.5, 2.5, 2.5, 2.3]}, "highest_power_factor_over_relaxation_time_1e10_W_per_m_K2_s": {"300 K": 17, "600 K": 32, "900 K": 34}, "doping_at_that_power_factor_per_cm3": {"300 K": 4e+20, "600 K": 6e+20, "900 K": 1e+21}, "seebeck_coefficient_at_that_power_factor_microvolt_per_K": {"300 K": -139, "600 K": -168, "900 K": -154}, "gap_of_these_bands_eV": 0.2}, "structure": {"cell": {"a": 6.084, "b": 10.543, "c": 6.838, "beta": 106.07}, "sites": [["Ni", "2a", 0, 0, 0], ["P", "4c", 0.0515, 0.667, 0.1648], ["Se", "4c", 0.2271, 0.8501, 0.245], ["Se", "4c", 0.224, 0.1511, 0.2422], ["Se", "4c", 0.2265, -0.001, 0.7591]], "relaxed_in": "r²SCAN+rVV10", "starting_structure": "a calculated one from the Alexandria database"}, "ground_state": {"method": "r²SCAN+rVV10", "program": "dft", "energy_above_hull_meV_per_atom": 45, "magnetic_order": "none"}, "notes_on_the_results": {"notes": ["The undoped crystal's own electrons and holes change the coefficient by 10 μV/K or more up to 10¹⁹ per cm³ at 300 K, up to 10²⁰ at 600 K and up to 10²¹ at 900 K, and the second set's often at heavier doping and lower temperature too. Those values hang on the gap, and on giving electrons and holes the same relaxation time. r²SCAN usually makes a gap too narrow. HSE06 gives these bands a gap of 0.56 eV.", "The bands have a gap of 0.20 eV, against a gap of 0.29 eV without spin–orbit coupling.", "Within 0.3 eV of their bottom, the conduction bands have minima at a point near k = (0.01, 0.71, −0.5) (2 valleys, in one spin–orbit branch), at a point near k = (0.33, 0, −0.28) (2 valleys, in one spin–orbit branch, 0.01 eV higher), at a point near k = (0.35, 0.01, −0.28) (2 valleys, in one spin–orbit branch, 0.03 eV higher) and at a point near k = (0, 0.75, 0.5) (one valley, in one spin–orbit branch, 0.06 eV higher). Here k is in the reciprocal axes of the conventional cell. Valleys with a barrier of under 15 meV between them count as one. Where the coupling parts the spins, a valley that is named for a point may lie beside it.", "The undoped values hang on the gap, and the coefficient above all on the assumption that electrons and holes have the same relaxation time. At 900 K the two sets disagree even in its sign, so the bands alone don't settle it.", "The highest power factor is sought among the dopings of 10¹⁷ to 10²¹ per cm³ that give the coefficient the carriers' own sign, and leave the Fermi level within 0.5 eV of the gap. At 900 K it is still rising at one of those limits.", "The remaining notes are on the crystal's structure and ground state.", "In r²SCAN+rVV10, a gap as narrow as this crystal's is often half the real one, or less."]}, "run_times": {"this_property": ["r²SCAN single point, 2 runs (9 atoms): 13 s (48 k-points) and 28 s (180 k-points) on 4 vCPUs (AMD EPYC).", "r²SCAN single point with band energies (9 atoms, 108 k-points, bands at 197 k-points): 27 s on 16 vCPUs (AMD EPYC).", "r²SCAN single point with band energies, 2 runs (9 atoms, 108 k-points): 23 s (bands at 34 k-points) and 44 s (bands at 72 k-points) on 4 vCPUs (AMD EPYC).", "r²SCAN+SOC single point with band energies, 3 runs (9 atoms, 100 k-points): from 40 s (bands at 55 k-points) to 2.5 min (bands at 255 k-points) on 16 vCPUs (Intel Xeon), summing to 3.8 min.", "BoltzTraP2, band interpolation and Boltzmann transport (9 atoms, 14 bands, 394 irreducible k-points): 8 s on 4 vCPUs (Intel Xeon).", "BoltzTraP2, band interpolation and search for valleys (9 atoms, 14 bands, 394 irreducible k-points): 4 s on 4 vCPUs (Intel Xeon).", "Together these used 76 vCPU-minutes."]}}